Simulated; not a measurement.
{"formula": "Sr5Mg4Zn", "space_group": "P4/mmm", "property": "orbital make-up of the electronic states", "method": {"name": "r²SCAN, with Löwdin's projections of the states", "program": "our DFT code", "known_error": "In our tests on 61 crystals, our DFT code and VASP agreed within 0.05 eV on a centre and 1 point on a share nine times in ten, but another choice of orbitals often changes a share by 10 to 60% of itself, and typically moves a centre by 0.1 eV, or by 0.3 for an early metal's d and 0.7 for a metal's p."}, "notes": ["Our DFT code projects the states on free atoms' orbitals, made orthogonal by Löwdin's method, and our own script averages over energy, so counts and shares are approximate.", "A shell's centre is the mean energy of the middle 80% of its filled states, over all its element's atoms, and its marks are the means around their 10% and 90% points. Its count includes its share of the bonds, so a formally empty shell has one too.", "In our tests against measurement (in arXiv:1505.05245 and arXiv:2007.11150), r²SCAN put the d states of Zn and Cd 1.6 to 3.2 eV too high.", "Energies are from the Fermi level, and states are counted down to −17 eV. A shell may have gaps between its marks, so its centre is a mean and needn't be a level. Weight in a distant band can pull a mark far out, and the centre too.", "Densities of states are of both spins, and are converged to about 5%, except beside narrow peaks and in dips. Those at the Fermi level are averaged over about 0.1 eV, so beside a steep edge they take in its tail.", "The empty d shell of Sr is projected on for the shares, and not for the counts.", "The d shell of Sr is wide enough to take in part of the neighbours' states, so its weight at the Fermi level can be too high."], "caution": "Some of these results are doubtful; see the notes after them.", "values": {"filled_shells": {"Zn 3d": {"electrons_per_atom": 10.0, "centre_eV": -7.11, "lower_mark_eV": -7.2, "upper_mark_eV": -7.1}}, "states_at_the_fermi_level_per_eV_per_atom": 0.82, "mean_states_per_eV_per_atom_in_ranges_from_the_fermi_level": {"−1.5 to 0 eV": 0.63, "−0.3 to 0 eV": 0.84, "0 to 0.3 eV": 0.78, "0 to 1.5 eV": 0.65}, "shares_at_the_fermi_level_percent": {"Sr 4d": 60, "the rest": 40}, "states_at_the_fermi_level_per_eV_per_atom_of_its_element": {"Sr 4d": 0.98, "Zn 3d": 0.005}}, "structure": {"cell": {"a": 4.07, "c": 21.3}, "sites": [["Sr", "1a", 0, 0, 0], ["Sr", "2g", 0, 0, 0.2057], ["Sr", "2g", 0, 0, 0.4125], ["Mg", "2h", 0.5, 0.5, 0.1031], ["Mg", "2h", 0.5, 0.5, 0.3077], ["Zn", "1d", 0.5, 0.5, 0.5]], "relaxed_in": "r²SCAN", "starting_structure": "a calculated one from the Alexandria database"}, "ground_state": {"method": "r²SCAN", "program": "our DFT code", "energy_above_hull_meV_per_atom": 42, "magnetic_order": "none"}, "notes_on_the_results": {"notes": ["Within 1.5 eV of the Fermi level the density of states, per eV and atom and averaged over about 0.1 eV, is highest (1.06) at −0.40 eV. Within 1.5 eV of the Fermi level it is lowest (0.29) at the lower end of that range.", "The rest of the states lies in shells that aren't named, such as most elements' outer s, or in no orbital, as between the atoms. At the Fermi level it is so large that the named shells are a poor description. Most metals' empty p shells aren't projected on, so their neighbours' counts and shares take in part of that weight."]}, "run_times": {"this_property": ["Our DFT code, r²SCAN single point with density of states, 2 runs (10 atoms, 243 k-points, 1,024-point k-mesh for the density of states): 23 to 34 s each on 16 vCPUs.", "Of these, the runs added for the analysis of the shells (methods run: r²SCAN) used 9.1 vCPU-minutes.", "Of these, the runs added for the analysis of the Fermi level (methods run: r²SCAN) used 6.1 vCPU-minutes.", "A calculation may also rest on runs that weren't added for it."]}}